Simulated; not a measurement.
{"formula": "La2PdCu3Sb4", "space_group": "P-4m2", "property": "optical response and colour of a metal", "method": {"name": "r²SCAN", "program": "dft", "known_error": "In our tests on 21 metals, its reflectance near 633 nm missed the measured one by 4 percentage points in the median, but by 19 to 28 in copper, TiN and AuAl₂, and in an earlier test by 38 in VN."}, "notes": ["The spectrum is that of independent particles, without local fields or spin–orbit coupling. The free electrons' damping isn't calculated, but taken as 0.1 eV. The transitions between bands are smeared by 0.1 eV, and their lifetimes, which would smooth peaks and dips, are left out.", "A reflectance is a flat surface's at normal incidence, and the colour is that of its mirror reflection in daylight. They and ε are means over polarisations. The film is free-standing and has that mean ε, and the sunlight is AM1.5G. The sphere is far smaller than the wavelength, and a value for a range is a mean over photon energy.", "r²SCAN puts the filled d bands of Cu too high, so any transitions from them begin too low, in a true metal by some tenths of an eV. r²SCAN misplaces the f levels of La, so the transitions from or to them are unreliable.", "The lowest plasmon is taken as the first energy at which ε₁ rises through zero with an ε₂ under 2, or under 5 if that zero is sharp. The strongest peak of energy loss can lie far higher. Over 8 eV ε₁ often grazes zero, so the plasmon can be many eV wide, and another zero could have counted. Its energy hasn't been tested against measurement."], "structure": {"cell": {"a": 4.599, "c": 10.476}, "sites": [["La", "2g", 0, 0.5, 0.2378], ["Pd", "1a", 0, 0, 0], ["Cu", "1b", 0.5, 0.5, 0], ["Cu", "2g", 0, 0.5, 0.6271], ["Sb", "1c", 0.5, 0.5, 0.5], ["Sb", "1d", 0, 0, 0.5], ["Sb", "2g", 0, 0.5, 0.867]], "relaxed_in": "r²SCAN", "starting_structure": "a calculated one from the Alexandria database"}, "values": {"unscreened_plasma_energy_of_free_electrons_eV": 4.22, "least_unscreened_plasma_energy_over_polarisations_eV": 1.64, "polarisation_of_plasmon_and_onset": "across c", "lowest_plasmon_eV": 13.92, "interband_onset_eV": null, "reflectance_percent": {"450 nm": 52, "550 nm": 54, "633 nm": 54, "650 nm": 55}, "permittivity_at_633_nm": {"ε1": 0.54, "ε2": 21}, "interband_ε2": {"0.5 eV": 30, "0.75 eV": 27, "1 eV": 22, "1.25 eV": 21, "1.5 eV": 26, "2 eV": 21, "3 eV": 13, "5 eV": 7.7}, "colour_CIELAB": {"L*": 79, "a*": -1, "b*": 2, "C*": 2}, "sunlight_absorbed_by_an_opaque_piece_percent": 43, "daylight_through_a_10_nm_film_percent": 22, "width_of_hyperbolic_range_eV": 0.0, "absorption_of_a_small_sphere_in_water_um2_per_um3": {"400 to 700 nm": 15, "700 to 1350 nm": 4.9}, "mean_interband_ε2_from_800_to_2500_nm": 25}, "ground_state": {"method": "r²SCAN", "program": "dft", "energy_above_hull_meV_per_atom": 56, "magnetic_order": "none"}, "notes_on_the_results": {"notes": ["The free electrons' plasma energy is 4.22 eV (5.0 across c and 1.6 along c). The plasmon is given for light polarised across c, where the crystal conducts best. That polarisation's ε₁ first rises through zero at 1.98 eV, but with an ε₂ of 21 that is too damped to count as a plasmon. The lowest zero that is sharp, or has little loss, is the plasmon at 13.92 eV.", "Up to 8 eV, the mean ε₂ of the transitions between bands has a local peak of 26 at 1.6 eV. For light polarised across c, the ε₂ of the transitions between bands is already over 1 at 0.3 eV, the lowest energy that is looked at, so no onset is given. A clear window, in which it stays under 1 just above the plasmon, is looked for only where the plasmon lies under 5 eV.", "The absorption of a small sphere of it in water has no strong, clear peak between 0.5 and 5 eV, but rises to 59 μm² per μm³ by 5 eV. The sphere's plasmon needs ε₁ near −3.5 and a small ε₂.", "From 0.31 eV to 1.97 eV, ε₁ is negative for one polarisation and positive for another, and that is the widest of several such stretches. But to count as hyperbolic it has to be larger in size than ε₂ in both, and no such range is 0.05 eV wide. Within that stretch it comes nearest at 0.58 eV, where ε is −49 + 48i across c and 16 + 15i along c."]}, "run_times": {"this_property": ["r²SCAN single point with independent-particle optics (10 atoms, 294 k-points, 147-point k-mesh for the optics, 172 bands, k·p interpolation between the k-points): 2.2 min on 4 vCPUs (AMD EPYC)."]}}